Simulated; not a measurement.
{"material": "amorphous SiO₂/largely crystalline HfO₂ with an oxide layer of 75% Ti and 25% Mo", "family": "dipole layers between amorphous silica and largely crystalline hafnia", "design": {"dopant": "Ti", "codopant": "Mo", "share": 25}, "added_cations_1e14_per_cm2": {"Mo": 1.81, "Ti": 5.44}, "method": "Learned potentials made this structure. NEP89 quenched the two films, and PET-MAD relaxed them, and then, with every mass set to 25 u, melted the middle of the stack at 5000 K, held it at 3200 K for 4.5 ps, cooled it to 1400 K in 9 ps and then to 100 K, and relaxed it. r²SCAN at 500 eV (PAW, Γ point, dipole correction) then relaxed it for up to 12 steps, towards 0.12 eV/Å. Atoms tagged 0 stayed where the potentials put them, and those tagged 2 moved as one body. The undoped stacks' and crystalline oxides' values were calculated beforehand in the DFT code, with the same PAW files. A threshold shift is the vacuum step of a blank, which is the same stack with a layer of HfO₂, less this stack's.", "check_against_measurements": "This method missed its check: for six elements, differences between mean shifts were 0.32 V off, where 0.25 was allowed and predicting no change gives 0.44. That supports a large change's direction, and not its size. The other quantities are unchecked. No measured shift was compared for Mo. Measured with Ti alone, in other stacks: about +0.25 V for 1 nm of its oxide (Maeng et al., Applied Physics Letters 96, 082905, 2010).", "limits": "There is no silicon channel, gate metal or fixed charge, and the layer was put at the interface by hand. The potentials have no explicit long-range electrostatics. PET-MAD's energies favour large dipoles more than r²SCAN's do, so it probably exaggerates differences between layers. The slab's free faces can set its gap. The melt's height is fixed by an assumed volume for each oxide, which the added thickness mostly repeats.", "note": "This is one small glass. Its step scatters from glass to glass by 0.6 to 1.2 V, depending on the layer, so only the mean of many is a prediction. A state's shares are as the DFT code divides it among the atoms, and another division would give other shares.", "zero_of_the_shifts": "The blank only adds HfO₂ to HfO₂, which should shift nothing, yet its vacuum step lies 0.26 ± 0.05 V from that of the stack with no layer, for an unknown cause. So the zero of these shifts is unsure by about that much, and those from the blank were mostly more negative than the measured ones. This layer's mean shift is negative from the blank and positive from the stack with no layer, so the calculation doesn't show which way it moves a threshold.", "threshold_shift_of_all_cells_V": {"mean": -0.128, "standard_error": 0.061, "cells": 125, "mean_from_the_stack_with_no_layer": 0.131}, "r2SCAN": {"vacuum_step_hafnia_less_silica_eV": -1.537, "slab_gap_eV": 2.206, "highest_filled_state_shares": {"Si": 0.0, "O": 0.95, "Hf": 0.05, "Ti": 0.0, "Mo": 0.0}, "lowest_empty_state_shares": {"Si": 0.01, "O": 0.37, "Hf": 0.03, "Ti": 0.07, "Mo": 0.52}, "threshold_shift_V": -0.316, "largest_force_left_eV_per_angstrom": 0.064, "dopants": {"Mo": {"effective_coordination_number": 4.97, "oxygen_bond_angstrom": 1.863, "share_of_its_oxygens_on_Si": 0.09, "share_of_its_oxygens_on_Hf": 0.36}, "Ti": {"effective_coordination_number": 4.1, "oxygen_bond_angstrom": 1.854, "share_of_its_oxygens_on_Si": 0.22, "share_of_its_oxygens_on_Hf": 0.48}}, "Si_O_Si_bridges": 43, "oxygens_on_one_Si": 10, "O_O_bonds": 0}, "structure_from_the_learned_potentials": {"cell_angstrom": [10.5, 10.5, 29.0], "elements": "Si Si Si O O O O O Si O O O O O O O O O Si O Si O O O Si O O O O O Si O Si O O Si Si O Si Si Si O O O Si O O O Si O O Si O Si Si O O O O O O O O Si O O O Si Si O Si Si Hf O O Hf Hf O Hf O O O O O O Hf O Hf O Hf Hf O O Hf Hf O O O O Hf O O Hf O O O O Hf Hf Hf O Hf O O O O O Hf O O O O O Hf O Hf Hf O Hf O O O Hf O Hf O O O O O Hf O O O O O O O O O Ti Ti O Ti Ti O O O O O O O O O Ti Ti O O Mo Mo", "tags": "10100011001001011011010010101011010110001111011001101101000110010101100012212221222112122222121212221112112111221111212111212122111122222121112111111111111111111111111111", "positions_angstrom": [[4.986, 7.633, 11.234], [5.356, 6.507, 5.713], [5.49, 1.643, 9.053], [4.18, 5.397, 5.552], [1.628, 4.806, 5.48], [1.114, 8.47, 7.647], [4.654, 2.512, 10.134], [5.042, 4.027, 12.205], [8.049, 5.33, 5.925], [6.78, 2.412, 8.378], [10.121, 0.576, 10.381], [6.089, 2.103, 5.861], [2.906, 4.525, 7.776], [3.019, 2.557, 12.271], [0.042, 10.028, 5.848], [9.537, 4.359, 11.881], [6.034, 6.429, 11.594], [6.75, 5.894, 5.12], [3.22, 5.53, 9.02], [7.432, 10.22, 11.92], [1.043, 8.726, 6.055], [5.344, 8.005, 9.689], [2.514, 9.02, 5.496], [9.442, 9.755, 8.181], [0.031, 1.827, 9.397], [4.476, 9.098, 7.399], [5.312, 1.237, 12.296], [7.927, 3.803, 6.433], [1.861, 0.365, 11.733], [8.487, 1.21, 6.63], [8.69, 4.01, 10.557], [1.31, 2.461, 10.208], [0.017, 8.71, 8.805], [8.85, 5.177, 9.517], [3.513, 2.834, 5.839], [1.64, 1.981, 11.75], [2.404, 2.507, 19.095], [0.571, 7.324, 5.394], [4.574, 1.642, 6.212], [4.758, 7.742, 8.233], [4.535, 2.558, 11.763], [9.238, 2.76, 9.648], [5.894, 0.303, 9.89], [10.452, 8.212, 16.13], [0.358, 5.767, 5.833], [8.854, 0.959, 14.304], [0.943, 8.986, 10.097], [5.62, 6.753, 7.296], [9.351, 6.058, 8.359], [2.009, 5.64, 10.099], [7.074, 4.039, 10.77], [4.083, 9.208, 5.818], [4.657, 5.158, 9.779], [2.07, 6.311, 11.601], [9.804, 0.37, 7.052], [9.656, 7.424, 9.144], [4.896, 7.964, 5.094], [0.142, 5.61, 7.454], [4.504, 1.344, 7.817], [3.788, 1.763, 15.154], [3.514, 7.09, 11.634], [0.369, 1.413, 7.757], [4.37, 0.25, 5.394], [5.73, 4.926, 11.032], [9.456, 5.36, 5.098], [0.969, 7.334, 12.166], [3.315, 7.041, 8.399], [0.573, 10.058, 11.214], [5.901, 10.453, 11.483], [8.207, 6.273, 7.245], [3.06, 4.377, 6.153], [7.349, 2.369, 6.842], [3.137, 7.434, 18.453], [9.988, 5.132, 23.85], [6.491, 7.939, 23.905], [8.36, 9.788, 19.869], [1.242, 9.09, 23.474], [9.99, 10.382, 23.851], [8.239, 3.84, 23.479], [1.406, 8.543, 18.164], [1.24, 7.62, 22.084], [1.238, 5.096, 21.892], [2.989, 5.133, 23.846], [1.322, 3.473, 14.837], [2.007, 8.674, 14.534], [2.99, 1.257, 22.376], [10.392, 5.959, 14.262], [8.242, 9.089, 23.479], [6.487, 2.69, 23.906], [6.489, 1.253, 22.381], [1.239, 3.84, 23.474], [8.237, 2.369, 22.092], [3.62, 7.202, 16.405], [2.991, 6.506, 22.376], [10.16, 7.255, 18.135], [4.748, 10.346, 21.893], [10.134, 8.834, 19.92], [2.991, 7.943, 23.901], [4.745, 5.097, 21.894], [4.74, 3.84, 23.476], [3.023, 6.282, 20.196], [3.032, 9.052, 19.969], [9.8, 1.875, 18.439], [8.24, 7.619, 22.09], [5.006, 6.754, 14.428], [8.652, 8.413, 14.046], [8.239, 5.093, 21.896], [1.238, 9.987, 19.773], [0.163, 7.847, 13.963], [4.837, 4.845, 19.823], [4.742, 7.621, 22.088], [9.988, 1.254, 22.379], [3.265, 9.756, 16.481], [9.976, 0.931, 20.256], [6.782, 4.726, 15.902], [4.873, 8.5, 18.401], [8.239, 10.344, 21.896], [6.582, 1.829, 18.278], [6.489, 5.13, 23.853], [8.284, 0.525, 18.278], [9.268, 5.614, 17.116], [6.555, 8.887, 20.116], [1.238, 10.346, 21.892], [1.287, 9.687, 16.398], [9.993, 7.942, 23.902], [4.864, 10.02, 19.773], [4.744, 9.09, 23.477], [1.238, 2.369, 22.085], [1.287, 5.082, 19.783], [5.702, 3.363, 19.055], [6.485, 0.932, 20.204], [2.714, 2.527, 17.526], [6.491, 6.504, 22.38], [4.74, 2.371, 22.086], [9.989, 6.505, 22.378], [6.49, 10.38, 23.855], [2.991, 10.383, 23.844], [8.33, 8.113, 18.414], [2.988, 2.692, 23.9], [10.175, 6.2, 19.997], [6.492, 7.374, 18.684], [2.706, 1.18, 20.0], [9.99, 2.692, 23.903], [6.334, 1.563, 16.292], [0.819, 3.117, 19.188], [8.237, 3.194, 18.025], [5.183, 9.657, 14.945], [3.055, 3.764, 19.875], [6.38, 6.149, 20.244], [9.985, 2.492, 16.486], [0.255, 4.524, 13.296], [2.882, 3.15, 15.787], [0.876, 0.743, 15.155], [8.57, 9.939, 13.251], [3.779, 8.484, 15.114], [1.501, 6.042, 18.075], [9.218, 3.67, 14.558], [0.752, 0.483, 17.97], [1.844, 5.005, 12.56], [6.427, 7.175, 16.629], [4.026, 4.552, 15.891], [4.807, 5.937, 18.139], [4.9, 0.625, 18.094], [5.137, 9.086, 11.941], [4.846, 0.574, 16.08], [8.549, 4.197, 16.416], [10.264, 9.602, 12.552], [0.423, 2.332, 12.813], [10.242, 2.07, 14.698], [5.339, 5.928, 15.931]]}, "structure_after_r2SCAN": {"cell_angstrom": [10.5, 10.5, 29.0], "elements": "Si Si Si O O O O O Si O O O O O O O O O Si O Si O O O Si O O O O O Si O Si O O Si Si O Si Si Si O O O Si O O O Si O O Si O Si Si O O O O O O O O Si O O O Si Si O Si Si Hf O O Hf Hf O Hf O O O O O O Hf O Hf O Hf Hf O O Hf Hf O O O O Hf O O Hf O O O O Hf Hf Hf O Hf O O O O O Hf O O O O O Hf O Hf Hf O Hf O O O Hf O Hf O O O O O Hf O O O O O O O O O Ti Ti O Ti Ti O O O O O O O O O Ti Ti O O Mo Mo", "tags": "10100011001001011011010010101011010110001111011001101101000110010101100012212221222112122222121212221112112111221111212111212122111122222121112111111111111111111111111111", "positions_angstrom": [[5.031, 7.614, 11.225], [5.356, 6.507, 5.713], [5.508, 1.62, 9.042], [4.18, 5.397, 5.552], [1.628, 4.806, 5.48], [1.114, 8.47, 7.647], [4.69, 2.487, 10.133], [5.09, 4.007, 12.187], [8.049, 5.33, 5.925], [6.78, 2.412, 8.378], [10.198, 0.544, 10.387], [6.089, 2.103, 5.861], [2.906, 4.525, 7.776], [3.112, 2.456, 12.279], [0.042, 10.028, 5.848], [9.642, 4.302, 11.871], [6.087, 6.413, 11.566], [6.75, 5.894, 5.12], [3.264, 5.516, 9.01], [7.525, 10.147, 11.857], [1.043, 8.726, 6.055], [5.362, 7.988, 9.68], [2.514, 9.02, 5.496], [9.442, 9.755, 8.181], [0.083, 1.802, 9.399], [4.476, 9.098, 7.399], [5.45, 1.223, 12.275], [7.927, 3.803, 6.433], [1.957, 0.276, 11.682], [8.487, 1.21, 6.63], [8.753, 3.986, 10.563], [1.396, 2.404, 10.183], [0.017, 8.71, 8.805], [8.902, 5.146, 9.516], [3.513, 2.834, 5.839], [1.751, 1.891, 11.703], [2.598, 2.236, 18.998], [0.571, 7.324, 5.394], [4.574, 1.642, 6.212], [4.758, 7.742, 8.233], [4.623, 2.522, 11.76], [9.291, 2.724, 9.67], [5.933, 0.275, 9.86], [10.575, 8.058, 16.066], [0.358, 5.767, 5.833], [9.009, 0.817, 14.264], [0.959, 8.918, 10.095], [5.62, 6.753, 7.296], [9.351, 6.058, 8.359], [2.075, 5.579, 10.108], [7.138, 4.022, 10.791], [4.083, 9.208, 5.818], [4.711, 5.142, 9.754], [2.148, 6.229, 11.605], [9.804, 0.37, 7.052], [9.633, 7.433, 9.134], [4.896, 7.964, 5.094], [0.142, 5.61, 7.454], [4.504, 1.344, 7.817], [3.943, 1.514, 15.045], [3.565, 7.065, 11.654], [0.369, 1.413, 7.757], [4.37, 0.25, 5.394], [5.783, 4.908, 11.014], [9.456, 5.36, 5.098], [0.985, 7.193, 12.137], [3.315, 7.041, 8.399], [0.632, 10.0, 11.206], [5.991, 10.421, 11.452], [8.207, 6.273, 7.245], [3.06, 4.377, 6.153], [7.349, 2.369, 6.842], [3.329, 7.167, 18.349], [10.206, 4.812, 23.737], [6.709, 7.619, 23.792], [8.547, 9.514, 19.748], [1.459, 8.77, 23.361], [10.208, 10.062, 23.738], [8.456, 3.519, 23.366], [1.614, 8.292, 18.045], [1.458, 7.3, 21.971], [1.456, 4.776, 21.779], [3.206, 4.812, 23.732], [1.481, 3.295, 14.759], [2.131, 8.435, 14.468], [3.208, 0.936, 22.262], [10.48, 5.803, 14.278], [8.459, 8.769, 23.366], [6.704, 2.369, 23.793], [6.706, 0.933, 22.268], [1.457, 3.52, 23.361], [8.455, 2.048, 21.979], [3.786, 6.952, 16.302], [3.208, 6.186, 22.263], [10.357, 7.024, 18.077], [4.966, 10.025, 21.78], [10.337, 8.549, 19.793], [3.208, 7.622, 23.788], [4.963, 4.776, 21.781], [4.958, 3.52, 23.363], [3.236, 5.993, 20.081], [3.232, 8.768, 19.86], [9.991, 1.624, 18.349], [8.458, 7.299, 21.977], [5.165, 6.507, 14.337], [8.716, 8.271, 13.992], [8.456, 4.773, 21.782], [1.438, 9.714, 19.664], [0.213, 7.69, 13.946], [5.04, 4.562, 19.698], [4.96, 7.3, 21.974], [10.205, 0.934, 22.265], [3.446, 9.513, 16.375], [10.181, 0.634, 20.149], [6.952, 4.48, 15.855], [5.073, 8.214, 18.298], [8.457, 10.024, 21.783], [6.776, 1.542, 18.155], [6.707, 4.81, 23.74], [8.494, 0.264, 18.158], [9.411, 5.395, 17.092], [6.755, 8.59, 20.015], [1.456, 10.025, 21.779], [1.471, 9.478, 16.306], [10.21, 7.621, 23.789], [5.071, 9.724, 19.661], [4.961, 8.77, 23.363], [1.455, 2.049, 21.972], [1.5, 4.808, 19.674], [5.847, 3.062, 18.904], [6.706, 0.629, 20.08], [2.9, 2.268, 17.426], [6.709, 6.183, 22.266], [4.958, 2.05, 21.973], [10.207, 6.185, 22.264], [6.708, 10.06, 23.742], [3.209, 10.062, 23.731], [8.517, 7.862, 18.315], [3.205, 2.372, 23.787], [10.39, 5.923, 19.912], [6.696, 7.092, 18.576], [2.906, 0.9, 19.886], [10.208, 2.371, 23.79], [6.529, 1.286, 16.163], [1.017, 2.839, 19.115], [8.405, 2.928, 17.958], [5.353, 9.402, 14.841], [3.26, 3.484, 19.775], [6.594, 5.84, 20.117], [10.21, 2.336, 16.438], [0.382, 4.408, 13.271], [3.053, 2.911, 15.691], [1.03, 0.569, 15.096], [8.635, 9.812, 13.218], [3.93, 8.237, 15.011], [1.687, 5.782, 17.971], [9.362, 3.491, 14.535], [0.949, 0.245, 17.88], [1.988, 4.919, 12.573], [6.593, 6.944, 16.515], [4.202, 4.284, 15.782], [4.999, 5.656, 18.009], [5.103, 0.333, 17.974], [5.197, 9.072, 11.92], [5.024, 0.325, 15.964], [8.704, 3.978, 16.375], [10.351, 9.521, 12.548], [0.518, 2.212, 12.758], [10.414, 1.914, 14.638], [5.506, 5.689, 15.842]]}, "run_times": ["melt and quench of 2 cells with the learned potential PET-MAD, 64 runs (170 atoms): 2,052 to 5,872 s each on 4 vCPUs (AMD EPYC, Intel Xeon).", "r²SCAN relaxation, 127 runs (170 atoms): 117 to 719 s each on 16 vCPUs (AMD EPYC, Intel Xeon).", "HSE06 single point, 4 runs (170 atoms): 478 to 1,026 s each on 16 vCPUs (AMD EPYC, Intel Xeon)."]}